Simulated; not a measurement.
{"formula": "BaZr4(PO4)6", "space_group": "R-3", "property": "point defect", "of": {"defect": "Cl on O's site", "site": ["O", "18f", 0.0733, 0.223, 0.7002]}, "method": {"name": "HSE06 supercell at one k-point, with the atoms held where r²SCAN left them after a search in PBEsol, and corrected for its size", "program": "VASP 6.6.1, with our DFT code for the band gap and the permittivities, and pydefect 0.10.1 for the correction"}, "notes": ["Only the nearest neighbours are listed, so longer bonds may be left out.", "The remaining notes are on the crystal's structure and ground state.", "The gap in r²SCAN is typically 20 to 30% too narrow, by our tests."], "caution": "Some of these results are doubtful; see the notes after them.", "structure": {"cell": {"a": 8.673, "c": 24.121}, "sites": [["Ba", "3a", 0, 0, 0], ["Zr", "6c", 0, 0, 0.1509], ["Zr", "6c", 0, 0, 0.3522], ["P", "18f", 0.0049, 0.2885, 0.7483], ["O", "18f", -0.0201, 0.1818, 0.8013], ["O", "18f", -0.0047, 0.8129, 0.9073], ["O", "18f", 0.0733, 0.223, 0.7002], ["O", "18f", 0.0573, 0.2194, 0.3989]], "relaxed_in": "r²SCAN", "starting_structure": "a measured one from the Crystallography Open Database"}, "values": {"host_band_gap_eV": 6.43, "stable_charges": [1, -1], "transition_levels": [{"charges": "+1/-1", "above_valence_band_eV": 4.24, "below_conduction_band_eV": 2.19}]}, "ground_state": {"method": "r²SCAN", "program": "our DFT code", "energy_above_hull_meV_per_atom": 0, "magnetic_order": "none"}, "notes_on_the_results": {"notes": ["Charges from +1 to −1 were calculated, in a supercell of 105 atoms whose images lie 9.5 Å apart. There, at one mean-value k-point, away from Γ, VASP relaxed 13 defect structures with PBEsol, and then, with r²SCAN, the best at each charge that the defect held. A relaxation stops, often at its first step in the second functional, once it is predicted to gain under 4 meV more in the first or 8 meV in the second, and that gain is counted. One that runs out of steps may have up to 50 meV left. The size correction (after Kumagai and Oba) uses a static permittivity of 9.3 to 12.1 by axis. Of three sites it is on the one that is lowest at a charge of +1, by 0.01 and 0.14 eV in PBEsol. Its other charges were started only there, and on another site its levels may differ. Of the four sites that O has, only three were calculated.", "VASP then ran HSE06 on three of the defect's structures and on the perfect cell, with the atoms held. Those are the states that were stable in r²SCAN or might become so, and the hybrid hasn't tested any other charge. The valence-band top is the perfect cell's highest level, moved by r²SCAN's step from its k-point to the true top, and the gap of 6.4 eV is HSE06's by our DFT code.", "As the Fermi level rises through the gap, the defect's charge goes from +1 to −1. (+1/−1) lies 4.24 eV above the valence-band top and 2.19 eV below the conduction-band bottom. It takes more than one electron at once (negative U), and there the charge 0 lies 0.42 eV higher.", "Counting from the valence-band top, the study from r²SCAN's energies, in the same gap, has (+1/−1) at 4.17 eV.", "At a charge of +1, it has 1 P at 2.10 Å and 1 Zr at 2.72 Å, where O had 1 P at 1.54 Å and 1 Zr at 2.12 Å, and lies 0.6 Å off the site. At a charge of −1, it has 1 Zr at 2.45 Å, 2 O at 2.90 to 2.97 Å and 1 Ba at 3.00 Å, where O had 1 P at 1.54 Å, 1 Zr at 2.12 Å and 2 O at 2.48 to 2.88 Å (of which 1 P is now 3.37 Å away), and lies 0.6 Å off the site, and one P atom has moved 1.6 Å away from the defect's site.", "HSE06 often makes so wide a gap too narrow, by a few tenths of an eV or, in the widest, by over 2 eV, so levels may lie further from one edge or both than is given, and one just inside the true gap may be missed."], "on_the_method": {"known_error": "Twenty donors' levels were 0.13 eV from measured ones on average, but the eight deeper than 0.1 eV were 0.3 off and the worst 1.2."}}, "run_times": {"this_property": ["Our DFT code, r²SCAN single point (35 atoms, 25 k-points): 15 s on 4 vCPUs (AMD EPYC).", "Our DFT code, HSE06 single point with band energies (35 atoms, 16 k-points, bands at 2 k-points): 2.0 min on 16 vCPUs (AMD EPYC).", "Our DFT code, r²SCAN single point with band energies (35 atoms, 50 k-points, bands at 4 k-points): 12 s on 16 vCPUs (AMD EPYC).", "Our DFT code, r²SCAN DFPT Γ-point phonons, permittivity and Born charges with their ground state (35 atoms, 25 k-points, further k-points of its own for the field's response): 83 s on 16 vCPUs (AMD EPYC).", "pydefect, finite-size charge corrections, 14 runs: 3 to 6 s each on 4 vCPUs, summing to 57 s.", "Its runs, timed or not, include those on the perfect crystal, and the semilocal search for the defect's structures."]}}